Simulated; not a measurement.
{"formula": "C18H17N3OS", "space_group": "P-1", "property": "refractive index and optical absorption", "method": {"name": "r²SCAN+rVV10 by independent particles, moved to HSE06's gap, without excitons, local fields, phonons or spin–orbit coupling", "program": "dft", "known_error": "In our tests on three crystals of molecules or rare-gas atoms the refractive index was 6 to 9% too high, partly because their relaxed cells are denser than the measured ones."}, "notes": ["Local fields, which are strong in a molecule or a molecular ion, would lower the index most along its bonds, and can halve the birefringence, though they hardly changed a carbonate's.", "The onsets rest on HSE06's gap, which is too narrow in such crystals, and leave out excitons, which lower a real edge and so take back much of that error, or reverse it. In our two tests, that gap lay 0.3 and 0.4 eV above the measured edge of absorption.", "Coordinates of k are in the reciprocal axes of the conventional cell.", "The remaining notes are on the crystal's structure and ground state.", "In a crystal of molecules, the gap in r²SCAN+rVV10 was typically 35 to 45% narrower than by G₀W₀ in our tests."], "structure": {"cell": {"a": 8.387, "b": 8.935, "c": 10.614, "alpha": 85.19, "beta": 71.49, "gamma": 79.34}, "sites": [["C", "2i", 0.0064, 0.2853, 0.0272], ["C", "2i", 0.0872, 0.2357, 0.1345], ["C", "2i", 0.0914, 0.0878, 0.1876], ["C", "2i", 0.1464, 0.8916, 0.3555], ["C", "2i", 0.1562, 0.0431, 0.2937], ["C", "2i", 0.1558, 0.3387, 0.186], ["C", "2i", 0.1667, 0.6597, 0.48], ["C", "2i", 0.226, 0.1476, 0.3424], ["C", "2i", 0.2269, 0.2941, 0.2878], ["C", "2i", 0.3134, 0.5321, 0.6283], ["C", "2i", 0.3041, 0.255, 0.6938], ["C", "2i", 0.3123, 0.9748, 0.7465], ["C", "2i", 0.3476, 0.3939, 0.7086], ["C", "2i", 0.3513, 0.1262, 0.7659], ["C", "2i", 0.4095, 0.7139, 0.0401], ["C", "2i", 0.4394, 0.4047, 0.796], ["C", "2i", 0.4413, 0.1401, 0.8531], ["C", "2i", 0.4875, 0.278, 0.869], ["H", "2i", 0.0012, 0.8116, 0.0255], ["H", "2i", 0.0406, 0.0056, 0.1484], ["H", "2i", 0.078, 0.3614, 0.9543], ["H", "2i", 0.1237, 0.6534, 0.9302], ["H", "2i", 0.1164, 0.458, 0.5763], ["H", "2i", 0.1527, 0.4548, 0.1462], ["H", "2i", 0.2182, 0.9872, 0.6939], ["H", "2i", 0.2762, 0.1155, 0.4251], ["H", "2i", 0.2349, 0.2439, 0.6255], ["H", "2i", 0.2814, 0.3741, 0.3263], ["H", "2i", 0.2916, 0.7969, 0.0676], ["H", "2i", 0.264, 0.915, 0.8413], ["H", "2i", 0.375, 0.6012, 0.0448], ["H", "2i", 0.4263, 0.9001, 0.689], ["H", "2i", 0.4745, 0.5135, 0.8041], ["H", "2i", 0.48, 0.7392, 0.9369], ["H", "2i", 0.4801, 0.0392, 0.9077], ["O", "2i", 0.3889, 0.64, 0.6193], ["N", "2i", 0.055, 0.7979, 0.3348], ["N", "2i", 0.0655, 0.6645, 0.4064], ["N", "2i", 0.1966, 0.5372, 0.5607], ["S", "2i", 0.2575, 0.8206, 0.4664]], "relaxed_in": "r²SCAN+rVV10", "starting_structure": "a measured one from the Crystallography Open Database"}, "values": {"refractive_index_at_long_wavelengths": 1.87, "electronic_permittivity": 3.49, "refractive_index_at_589_nm": 1.94, "refractive_index_at_589_nm_by_polarisation": {"at 54° from a": 1.55, "at 38° from a": 2.01, "at 40° from b": 2.21}, "birefringence_at_long_wavelengths": 0.541, "birefringence_at_589_nm": 0.651, "abbe_number": 14, "onset_of_direct_absorption_at_1_per_μm_eV": 3.7, "onset_above_band_gap_eV": 0.08, "onset_of_direct_absorption_at_10_per_μm_eV": 3.7, "direct_absorption_at_589_nm_per_μm": 0, "efficiency_of_an_ideal_solar_cell_0.5_μm_thick_by_direct_absorption_percent": 0.6}, "ground_state": {"method": "r²SCAN+rVV10", "program": "dft", "energy_above_hull_meV_per_atom": 183, "magnetic_order": "none"}, "notes_on_the_results": {"notes": ["Every transition is moved up by 0.73 eV, which makes the least direct gap 3.70 eV, as in HSE06. The band gap in HSE06 is 3.62 eV, and without phonons nothing is absorbed between the two.", "The transition across r²SCAN+rVV10's least direct gap, at a point near k = (0.39, 0.06, 0.59), is weak: its Kane energy 2|p|²/m is 0.86 eV, as a mean over polarisations. The first transition at that point whose mean Kane energy is 1 eV or more lies 0.42 eV higher. But absorption is strong just above that gap, so the transition across the least direct gap doesn't describe the edge.", "Some polarisation reaches 1 per μm at 3.70 eV, and at 4.30 eV all of them do, a spread of 0.60 eV. The first polarisation lies at 41° from b and the last at 46° from a, 77° apart.", "Up to 11 eV, the mean ε₂, smoothed by 0.1 eV, has peaks of 3.1 at 4.0 eV, 2.2 at 4.9 eV, 3.9 at 5.9 eV and 2.5 at 7.0 eV.", "The remaining notes are on the crystal's structure and ground state.", "Its volume ends 8% smaller than in the measured structure from which it began. The calculation leaves out thermal and zero-point expansion."]}, "run_times": {"this_property": ["HSE06 single point with band energies (80 atoms, 12 k-points, bands at 7 k-points): 28 s on 32 vCPUs (AMD EPYC).", "r²SCAN+rVV10 single point with independent-particle optics (80 atoms, 32 k-points, 301 bands, k·p interpolation between the k-points): 2.5 min on 16 vCPUs (Intel Xeon).", "r²SCAN+rVV10 single point with independent-particle optics (80 atoms, 32 k-points, 1 k-point for the optics, 110 empty bands): 73 s on 16 vCPUs (Intel Xeon).", "Together these used 75 vCPU-minutes."]}}